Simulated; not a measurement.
{"formula": "BaZn2(PO4)2", "space_group": "R-3", "property": "relaxed structure and formation energy", "method": {"name": "r²SCAN", "program": "dft", "known_error": "On oxides and halides in our tests, it missed measured formation enthalpies by 0.07 eV per atom and volumes by 1% on average. Its competing phases and elements may have used any of our builds. Put on one zero, their energies agreed within 0.13 meV per atom in nine of ten, but about one magnetic run in fifty ended in another state."}, "notes": ["A learned potential took the relaxation's first steps, and DFT finished it. No distortion of lower symmetry was looked for, except any that an order of spins or orbitals brings, so the crystal may be unstable against one.", "The hull is built from a list of measured and predicted phases of these elements, in the same method. Most of those were relaxed by a learned potential and then loosely by DFT, which in a few left the potential's cell as it was.", "A label such as O1 counts that element's sites, in the structure's order.", "The formation energy is relative to bcc Ba, hcp Zn, black P (measured enthalpies usually start from red P or else from white P, which lies higher) and O₂ molecules.", "The gap in r²SCAN is typically 20 to 30% too narrow, by our tests."], "caution": "Some of these results are doubtful; see the notes after them.", "values": {"formation_energy_eV_per_atom": -2.483, "energy_above_hull_meV_per_atom": 25, "cohesive_energy_eV_per_atom": 5.14, "band_gap_eV": 4.87, "gap_is_direct": false, "least_direct_gap_eV": 4.89, "density_g_per_cm3": 4.81, "volume_Å3_per_atom": 12.17, "magnetic_order": "none", "dimensions_of_bonding": 3, "is_polar": false, "nearest_neighbours_Å": {"P–O": 1.51, "Zn–O": 2.06, "Ba–O": 2.88}, "neighbours": {"Ba": "12 O (6 at 2.88 and 6 at 3.12 Å)", "Zn": "6 O (3 at 2.06 and 3 at 2.13 Å) [ZnO₆ octahedron, angles 85 to 96°]", "P": "4 O (1 at 1.51 and 3 at 1.56 Å)", "O1": "1 P at 1.51 Å and 3 Ba at 2.88 Å", "O2": "1 P at 1.56 Å, 2 Zn at 2.06 and 2.13 Å and 1 Ba at 3.12 Å"}, "shortest_distances_of_other_pairs_Å": {"Zn–Zn": 2.82, "Ba–Zn": 3.99}, "lowest_mixture_of_other_formulas": [{"formula": "BaZnP2O7", "space_group": "P-1", "share_of_atoms": 0.846, "formation_energy_eV_per_atom": -2.625, "structure_is_from": "the Materials Project"}, {"formula": "ZnO", "space_group": "P6_3mc", "share_of_atoms": 0.154, "formation_energy_eV_per_atom": -1.636, "structure_is_from": "the Materials Project"}], "energy_above_that_mixture_meV_per_atom": -10}, "measured": ["Measured on BaZn2P2O8 (P21/c): volume 14.78 Å³/atom (diffraction)."], "structure": {"cell": {"a": 4.861, "c": 23.201}, "sites": [["Ba", "3a", 0, 0, 0], ["Zn", "6c", 0, 0, 0.172], ["P", "6c", 0, 0, 0.4255], ["O", "6c", 0, 0, 0.3603], ["O", "18f", 0.013, 0.3093, 0.5525]], "relaxed_in": "r²SCAN", "before_relaxation": {"source": "a calculated one from the Open Quantum Materials Database", "space_group": "R-3", "cell": {"a": 4.853, "c": 22.778}, "sites": [["Ba", "3a", 0, 0, 0], ["Zn", "6c", 0, 0, 0.1724], ["P", "6c", 0, 0, 0.4232], ["O", "6c", 0, 0, 0.3565], ["O", "18f", 0.0137, 0.312, 0.5545]]}}, "notes_on_the_results": {"notes": ["Through its 12 O, Ba shares faces with 2 Zn, edges with 6 Ba and 6 P, and corners with 6 Zn. Through its 6 O, Zn shares a face with 1 Ba, edges with 3 Zn, and corners with 3 Ba and 6 P. Through its 4 O, P shares edges with 3 Ba, and corners with 6 Zn.", "The crystal lies 25 meV per atom above another structure of this formula, a measured one (COD 8104456) in space group P2_1/c. That structure has a formation energy of −2.508 eV per atom and 14.8 Å³ per atom, and is listed with 52 atoms in its primitive cell. On its own mesh of k-points, that structure's gap is 4.8 eV in r²SCAN.", "No moments survive from a start with parallel spins.", "The band gap is indirect, from a point near k = (0.66, −0.32, 0.57) to Γ. The least direct gap lies at Γ. Here k is in the reciprocal axes of the conventional cell."]}, "run_times": {"relaxation_and_ground_state": ["The learned potential PET-MAD, first guess at the structure, which DFT may not use (13 atoms): 12 s on 4 vCPUs (Intel Xeon).", "r²SCAN single point, 2 runs (13 atoms): 9 s (64 k-points, spin-polarised) and 10 s (256 k-points) on 4 vCPUs (Intel Xeon).", "r²SCAN relaxation (13 atoms, 64 k-points, 5 steps): 10 s on 4 vCPUs (AMD EPYC).", "r²SCAN single point with band energies, 2 runs (13 atoms, 64 k-points): 8 s (bands at 22 k-points) and 16 s (bands at 69 k-points) on 4 vCPUs.", "Together these used 4.3 vCPU-minutes."]}}